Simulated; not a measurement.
{"material": "amorphous SiO₂/largely crystalline HfO₂ with an oxide layer of 75% Ac and 25% Pb", "family": "dipole layers between amorphous silica and largely crystalline hafnia", "design": {"dopant": "Pb", "codopant": "Ac", "share": 75}, "added_cations_1e14_per_cm2": {"Ac": 5.44, "Pb": 1.81}, "method": "Learned potentials made this structure. NEP89 quenched the two films, and PET-MAD relaxed them, and then, with every mass set to 25 u, melted the middle of the stack at 5000 K, held it at 3200 K for 4.5 ps, cooled it to 1400 K in 9 ps and then to 100 K, and relaxed it. r²SCAN at 500 eV (PAW, Γ point, dipole correction) then relaxed it for up to 12 steps, towards 0.12 eV/Å. Atoms tagged 0 stayed where the potentials put them, and those tagged 2 moved as one body. The undoped stacks' and crystalline oxides' values were calculated beforehand in the DFT code, with the same PAW files. A threshold shift is the vacuum step of a blank, which is the same stack with a layer of HfO₂, less this stack's.", "check_against_measurements": "This method missed its check: for six elements, differences between mean shifts were 0.32 V off, where 0.25 was allowed and predicting no change gives 0.44. That supports a large change's direction, and not its size. The other quantities are unchecked. No measured shift was compared for Ac. No measured shift was compared for Pb.", "limits": "There is no silicon channel, gate metal or fixed charge, and the layer was put at the interface by hand. The potentials have no explicit long-range electrostatics. PET-MAD's energies favour large dipoles more than r²SCAN's do, so it probably exaggerates differences between layers. The slab's free faces can set its gap. The melt's height is fixed by an assumed volume for each oxide, which the added thickness mostly repeats.", "note": "This is one small glass. Its step scatters from glass to glass by 0.6 to 1.2 V, depending on the layer, so only the mean of many is a prediction. A state's shares are as the DFT code divides it among the atoms, and another division would give other shares.", "zero_of_the_shifts": "The blank only adds HfO₂ to HfO₂, which should shift nothing, yet its vacuum step lies 0.26 ± 0.05 V from that of the stack with no layer, for an unknown cause. So the zero of these shifts is unsure by about that much, and those from the blank were mostly more negative than the measured ones.", "threshold_shift_of_all_cells_V": {"mean": -0.815, "standard_error": 0.072, "cells": 127, "mean_from_the_stack_with_no_layer": -0.549}, "r2SCAN": {"vacuum_step_hafnia_less_silica_eV": -0.093, "slab_gap_eV": 3.695, "highest_filled_state_shares": {"O": 0.94, "Si": 0.0, "Hf": 0.04, "Ac": 0.02, "Pb": 0.0}, "lowest_empty_state_shares": {"O": 0.39, "Si": 0.03, "Hf": 0.02, "Ac": 0.01, "Pb": 0.55}, "threshold_shift_V": -0.641, "largest_force_left_eV_per_angstrom": 0.212, "dopants": {"Ac": {"effective_coordination_number": 5.78, "oxygen_bond_angstrom": 2.53, "share_of_its_oxygens_on_Si": 0.27, "share_of_its_oxygens_on_Hf": 0.77}, "Pb": {"effective_coordination_number": 2.64, "oxygen_bond_angstrom": 2.269, "share_of_its_oxygens_on_Si": 0.8, "share_of_its_oxygens_on_Hf": 0.4}}, "Si_O_Si_bridges": 43, "oxygens_on_one_Si": 10, "O_O_bonds": 0}, "structure_from_the_learned_potentials": {"cell_angstrom": [10.5, 10.5, 30.0], "elements": "O O Si O O O O O O O Si O O O Si Si O O Si Si O O Si Si O O Si O Si Si O Si Si Si Si Si O Si Si O Si O Si O O O O O Si O O O O O O Si O O O O O O O Si O O Si O O O O O O Hf Hf Hf O O O Hf O O O O O Hf O O O Hf Hf Hf O O O Hf O O O O O Hf O O O O O O O Hf O O O O Hf O Hf O O Hf Hf O O O Hf O O O O O Hf O Hf Hf Hf Hf O Hf O O O Hf O Hf O Ac O O Ac O O O O O O Ac Pb Ac O O Ac Ac Pb", "tags": "1010001011010010111101101000001110001111111110101111000010000010000101112211222121112211111212222121121221212212111112122111222222211112111222211111111111111111111", "positions_angstrom": [[8.349, 8.576, 10.21], [10.096, 2.97, 6.284], [1.067, 9.715, 11.461], [10.276, 7.886, 8.408], [8.275, 9.634, 7.764], [0.673, 5.413, 7.526], [8.814, 5.34, 10.36], [6.567, 9.819, 5.619], [1.139, 6.3, 9.96], [3.842, 1.55, 13.85], [7.968, 6.648, 6.633], [5.119, 8.192, 12.072], [10.433, 0.871, 7.829], [6.603, 4.826, 8.625], [6.367, 7.149, 12.435], [10.237, 1.318, 6.274], [9.496, 4.652, 13.718], [6.864, 0.055, 14.013], [10.442, 1.92, 12.569], [2.084, 5.495, 10.99], [8.426, 7.992, 5.778], [3.868, 2.233, 11.37], [4.391, 2.74, 12.863], [3.906, 7.888, 8.183], [3.261, 6.526, 11.45], [9.047, 0.356, 5.65], [1.273, 0.52, 8.66], [5.052, 3.951, 6.804], [8.095, 9.594, 6.151], [8.754, 8.41, 8.716], [3.932, 4.184, 13.277], [3.727, 8.064, 11.235], [3.181, 2.686, 9.971], [2.573, 0.771, 6.12], [4.541, 2.48, 7.255], [5.128, 10.182, 6.284], [6.016, 2.536, 13.014], [8.276, 0.676, 14.555], [8.715, 9.018, 11.704], [7.779, 8.002, 12.58], [7.187, 5.057, 10.143], [2.527, 9.055, 11.764], [0.569, 4.486, 13.647], [2.695, 4.216, 10.19], [1.325, 5.026, 14.965], [2.347, 10.496, 7.556], [7.524, 3.394, 10.509], [4.578, 6.407, 8.034], [9.158, 3.726, 10.236], [0.95, 2.83, 13.5], [6.417, 6.013, 11.195], [10.004, 2.779, 11.239], [7.896, 7.128, 8.202], [5.435, 1.147, 6.966], [3.135, 2.264, 6.458], [9.962, 4.317, 7.247], [0.932, 0.663, 12.225], [4.354, 2.448, 8.861], [2.32, 7.533, 7.945], [6.473, 6.124, 6.276], [8.878, 5.3, 6.523], [1.109, 0.936, 5.439], [4.059, 8.443, 9.698], [0.96, 6.769, 8.42], [9.624, 3.639, 8.693], [4.681, 8.892, 7.17], [5.628, 5.337, 7.427], [1.912, 1.801, 9.468], [3.78, 10.468, 5.36], [10.332, 8.767, 11.988], [9.09, 10.091, 15.445], [0.934, 9.963, 9.855], [5.75, 5.798, 22.629], [7.005, 2.296, 24.21], [8.696, 7.437, 19.262], [5.59, 2.222, 20.369], [8.473, 5.8, 22.816], [5.751, 2.296, 22.628], [5.713, 0.547, 24.585], [2.231, 0.789, 14.882], [5.711, 7.552, 24.585], [7.849, 8.108, 17.609], [6.757, 3.182, 18.865], [2.222, 8.911, 19.428], [0.458, 4.048, 24.577], [9.589, 7.548, 23.103], [4.949, 8.987, 18.741], [1.477, 0.808, 19.867], [7.552, 5.673, 19.596], [5.562, 1.102, 15.272], [8.545, 4.104, 18.798], [7.007, 9.294, 24.21], [4.486, 0.536, 20.952], [3.225, 2.299, 22.824], [5.754, 9.293, 22.627], [9.588, 4.048, 23.102], [0.459, 0.547, 24.578], [7.179, 7.935, 20.512], [8.475, 9.297, 22.816], [4.877, 5.846, 18.847], [8.84, 4.247, 16.882], [4.337, 7.551, 23.115], [4.302, 2.457, 18.855], [8.155, 7.546, 24.633], [2.9, 4.048, 24.637], [4.542, 7.542, 20.936], [5.712, 4.05, 24.585], [5.033, 4.109, 21.004], [8.152, 4.048, 24.629], [1.75, 9.297, 24.21], [9.595, 4.038, 20.947], [0.458, 7.548, 24.578], [5.397, 2.888, 16.053], [6.839, 0.553, 19.914], [5.854, 5.962, 20.574], [3.573, 7.501, 16.86], [0.621, 5.543, 20.477], [0.501, 5.792, 22.621], [9.809, 9.201, 18.916], [1.751, 5.796, 24.209], [7.007, 5.798, 24.21], [10.115, 7.501, 20.903], [5.847, 5.472, 16.343], [9.245, 1.562, 13.576], [9.588, 0.549, 23.104], [3.223, 9.3, 22.824], [2.899, 0.549, 24.64], [3.224, 5.8, 22.823], [0.498, 2.296, 22.622], [8.154, 0.547, 24.632], [4.339, 0.549, 23.116], [9.737, 0.5, 21.038], [0.26, 2.243, 20.493], [0.565, 9.485, 20.424], [5.809, 9.406, 20.502], [4.34, 4.05, 23.113], [1.223, 5.142, 12.294], [5.026, 4.096, 17.65], [1.397, 9.567, 14.661], [0.5, 9.293, 22.622], [8.471, 2.297, 22.816], [1.752, 2.298, 24.209], [2.897, 7.548, 24.638], [3.476, 7.416, 18.85], [9.677, 2.379, 18.767], [7.448, 4.232, 14.896], [8.448, 0.077, 11.764], [2.078, 6.206, 19.426], [3.679, 5.804, 14.928], [6.194, 0.016, 16.812], [3.802, 0.076, 15.851], [6.07, 6.506, 13.866], [9.96, 5.764, 18.818], [3.255, 4.475, 16.89], [1.404, 3.742, 19.793], [8.292, 0.438, 17.915], [6.577, 1.141, 11.24], [5.911, 8.153, 16.413], [1.604, 1.635, 16.517], [7.73, 1.809, 15.591], [3.239, 0.407, 18.297], [1.03, 3.886, 17.255], [10.336, 8.296, 15.269]]}, "structure_after_r2SCAN": {"cell_angstrom": [10.5, 10.5, 30.0], "elements": "O O Si O O O O O O O Si O O O Si Si O O Si Si O O Si Si O O Si O Si Si O Si Si Si Si Si O Si Si O Si O Si O O O O O Si O O O O O O Si O O O O O O O Si O O Si O O O O O O Hf Hf Hf O O O Hf O O O O O Hf O O O Hf Hf Hf O O O Hf O O O O O Hf O O O O O O O Hf O O O O Hf O Hf O O Hf Hf O O O Hf O O O O O Hf O Hf Hf Hf Hf O Hf O O O Hf O Hf O Ac O O Ac O O O O O O Ac Pb Ac O O Ac Ac Pb", "tags": "1010001011010010111101101000001110001111111110101111000010000010000101112211222121112211111212222121121221212212111112122111222222211112111222211111111111111111111", "positions_angstrom": [[8.317, 8.577, 10.194], [10.096, 2.97, 6.284], [1.076, 9.721, 11.486], [10.276, 7.886, 8.408], [8.275, 9.634, 7.764], [0.673, 5.413, 7.526], [8.82, 5.362, 10.308], [6.567, 9.819, 5.619], [1.175, 6.311, 9.943], [3.684, 1.344, 13.757], [7.968, 6.648, 6.633], [5.185, 8.283, 11.978], [10.433, 0.871, 7.829], [6.603, 4.826, 8.625], [6.379, 7.189, 12.399], [10.237, 1.318, 6.274], [9.28, 4.78, 13.384], [6.821, 0.065, 13.627], [10.373, 1.961, 12.512], [2.115, 5.522, 10.989], [8.426, 7.992, 5.778], [3.789, 2.138, 11.334], [4.205, 2.62, 12.87], [3.906, 7.888, 8.183], [3.29, 6.578, 11.433], [9.047, 0.356, 5.65], [1.273, 0.52, 8.66], [5.052, 3.951, 6.804], [8.095, 9.594, 6.151], [8.754, 8.41, 8.716], [3.698, 4.054, 13.253], [3.755, 8.118, 11.219], [3.165, 2.687, 9.959], [2.573, 0.771, 6.12], [4.541, 2.48, 7.255], [5.128, 10.182, 6.284], [5.834, 2.479, 13.052], [8.231, 0.634, 14.281], [8.791, 8.97, 11.672], [7.825, 7.986, 12.548], [7.193, 5.069, 10.145], [2.58, 9.135, 11.765], [0.35, 4.587, 13.505], [2.724, 4.232, 10.204], [0.98, 5.132, 14.888], [2.347, 10.496, 7.556], [7.511, 3.432, 10.537], [4.578, 6.407, 8.034], [9.132, 3.732, 10.227], [0.78, 2.962, 13.41], [6.413, 6.064, 11.151], [10.046, 2.733, 11.102], [7.896, 7.128, 8.202], [5.435, 1.147, 6.966], [3.135, 2.264, 6.458], [9.962, 4.317, 7.247], [0.87, 0.623, 12.358], [4.354, 2.448, 8.861], [2.32, 7.533, 7.945], [6.473, 6.124, 6.276], [8.878, 5.3, 6.523], [1.109, 0.936, 5.439], [4.045, 8.488, 9.671], [0.96, 6.769, 8.42], [9.624, 3.639, 8.693], [4.681, 8.892, 7.17], [5.628, 5.337, 7.427], [1.893, 1.842, 9.399], [3.78, 10.468, 5.36], [10.399, 8.66, 11.909], [9.167, 10.023, 14.954], [0.949, 10.006, 9.884], [5.758, 5.66, 22.414], [7.013, 2.158, 23.996], [8.761, 7.286, 18.973], [5.554, 2.094, 20.146], [8.481, 5.662, 22.601], [5.759, 2.159, 22.414], [5.721, 0.409, 24.37], [2.217, 0.216, 14.705], [5.719, 7.415, 24.37], [8.028, 7.839, 17.217], [6.678, 3.13, 18.688], [2.124, 8.729, 19.215], [0.466, 3.911, 24.362], [9.597, 7.41, 22.889], [4.877, 8.83, 18.578], [1.483, 0.649, 19.737], [7.646, 5.542, 19.502], [5.484, 0.864, 15.113], [8.488, 3.946, 18.589], [7.015, 9.157, 23.996], [4.486, 0.392, 20.758], [3.233, 2.161, 22.61], [5.761, 9.155, 22.412], [9.596, 3.91, 22.888], [0.467, 0.41, 24.363], [7.211, 7.882, 20.131], [8.483, 9.159, 22.602], [4.946, 5.746, 18.604], [8.735, 4.092, 16.669], [4.345, 7.413, 22.9], [4.211, 2.303, 18.716], [8.162, 7.408, 24.419], [2.908, 3.91, 24.422], [4.613, 7.414, 20.753], [5.72, 3.913, 24.371], [5.01, 3.986, 20.795], [8.16, 3.91, 24.414], [1.758, 9.159, 23.996], [9.596, 3.869, 20.752], [0.466, 7.41, 24.363], [5.23, 2.529, 16.045], [6.782, 0.436, 19.606], [5.879, 5.803, 20.349], [3.395, 7.26, 16.836], [0.592, 5.378, 20.243], [0.509, 5.654, 22.406], [9.8, 9.077, 18.709], [1.759, 5.658, 23.994], [7.014, 5.66, 23.995], [10.094, 7.349, 20.679], [5.625, 5.196, 16.072], [9.036, 1.784, 13.399], [9.596, 0.411, 22.89], [3.231, 9.163, 22.61], [2.907, 0.411, 24.425], [3.231, 5.662, 22.608], [0.506, 2.158, 22.408], [8.162, 0.409, 24.417], [4.347, 0.411, 22.901], [9.701, 0.376, 20.825], [0.234, 2.097, 20.252], [0.518, 9.345, 20.237], [5.814, 9.287, 20.292], [4.347, 3.913, 22.899], [1.207, 5.261, 12.272], [4.819, 3.923, 17.463], [1.391, 8.963, 14.512], [0.508, 9.156, 22.408], [8.479, 2.16, 22.602], [1.76, 2.16, 23.994], [2.905, 7.41, 24.423], [3.426, 7.255, 18.821], [9.581, 2.195, 18.55], [7.28, 4.075, 14.695], [8.634, 0.041, 11.73], [2.331, 6.014, 19.843], [3.359, 5.822, 14.82], [6.238, -0.332, 16.486], [3.834, -0.374, 15.611], [6.01, 6.558, 13.807], [10.02, 5.626, 18.535], [3.054, 4.283, 16.693], [1.28, 3.589, 19.377], [8.282, 0.21, 17.635], [6.537, 0.912, 11.454], [5.826, 7.79, 16.382], [1.515, 1.134, 16.25], [7.621, 1.611, 15.433], [3.202, 0.205, 18.117], [0.836, 3.501, 16.88], [10.048, 7.953, 14.909]]}, "run_times": ["melt and quench of 2 cells with the learned potential PET-MAD, 64 runs (163 atoms): 2,033 to 6,212 s each on 4 vCPUs (AMD EPYC, Intel Xeon).", "r²SCAN relaxation, 128 runs (163 atoms): 341 to 1,994 s each on 16 vCPUs (AMD EPYC, Intel Xeon).", "HSE06 single point, 4 runs (163 atoms): 802 to 1,280 s each on 16 vCPUs (AMD EPYC, Intel Xeon)."]}